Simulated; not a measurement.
{"formula": "W(PO4)2", "space_group": "P-3m1", "property": "refractive index and optical absorption", "method": {"name": "r²SCAN+rVV10 by independent particles, moved to HSE06's gap, without excitons, local fields, phonons or spin–orbit coupling", "program": "dft", "known_error": "In our tests on 54 crystals with direct gaps over 1.2 eV, it missed the refractive index measured below the gap by 3% on average, while Abbe numbers were about a quarter too high, and absorption near the edge was often only half the measured."}, "notes": ["Local fields would lower the index and the absorption most for light polarised perpendicular to its layers. In our tests on four layered semiconductors, that index less the one within the layers was 0.2 to 0.6 too high, so a large birefringence may be half the real one, and a small one many times too small or of the wrong sign. If p, d or f levels of W form a band edge, spin–orbit coupling mixes them, which can shrink the spread between polarisations.", "The onsets share the error of HSE06's gap. In our tests on 25 oxides of early transition metals to which it gave 2 to 4 eV, HSE06 missed the measured gap, mostly an edge of absorption, by 0.4 eV on average, and was usually too wide.", "The remaining notes are on the crystal's structure and ground state.", "The gap in r²SCAN+rVV10 is typically 20 to 30% too narrow, by our tests."], "caution": "Some of these results are doubtful; see the notes after them.", "values": {"refractive_index_at_long_wavelengths": 2.07, "electronic_permittivity": 4.28, "refractive_index_at_589_nm": 2.18, "refractive_index_at_589_nm_by_polarisation": {"across c": 2.19, "along c": 2.15}, "birefringence_at_long_wavelengths": 0.018, "birefringence_at_589_nm": 0.031, "abbe_number": 12, "onset_of_direct_absorption_at_1_per_μm_eV": 3.11, "onset_above_band_gap_eV": 0.01, "onset_of_direct_absorption_at_10_per_μm_eV": 3.46, "direct_absorption_at_589_nm_per_μm": 0, "efficiency_of_an_ideal_solar_cell_0.5_μm_thick_by_direct_absorption_percent": 3.2}, "structure": {"cell": {"a": 5.133, "c": 5.666}, "sites": [["W", "1a", 0, 0, 0], ["P", "2d", "1/3", "2/3", 0.3074], ["O", "2d", "1/3", "2/3", 0.5649], ["O", "6i", 0.1738, 0.8262, 0.1908]], "relaxed_in": "r²SCAN+rVV10", "starting_structure": "a calculated one from the Alexandria database"}, "ground_state": {"method": "r²SCAN+rVV10", "program": "dft", "energy_above_hull_meV_per_atom": 49, "magnetic_order": "none"}, "notes_on_the_results": {"notes": ["Every transition is moved up by 0.96 eV, which makes the least direct gap 3.11 eV, as in HSE06. That is also its band gap, to within 0.02 eV.", "The transition across r²SCAN+rVV10's least direct gap, at Γ, is allowed: its Kane energy 2|p|²/m is 1.06 eV, as a mean over polarisations (1.6 across c and 0.00 along c). That is summed over the 2 transitions within about 0.03 eV of the lowest.", "Some polarisation reaches 1 per μm at 3.11 eV, and at 3.33 eV all of them do, a spread of 0.22 eV. By axis, it is first reached at 3.11 eV across c and 3.33 eV along c.", "Up to 10 eV, the mean ε₂, smoothed by 0.1 eV, has peaks of 7.3 at 5.0 eV and 1.5 at 7.7 eV.", "Sunlight (AM1.5G) offers 1.3 mA/cm² above the band gap of 3.10 eV, of which a film 500 nm thick on a mirror, with no reflection at its front, absorbs 1.3. With only the radiative loss of a perfect absorber with that gap, a film's efficiency would be 3.2%.", "Spin–orbit coupling, which is left out, narrows the least direct gap by 0.09 eV, and may move the onsets by as much.", "The remaining notes are on the crystal's structure and ground state.", "The crystal lies 49 meV per atom above another structure of this formula, one from the Materials Project in space group C2/m."]}, "run_times": {"this_property": ["HSE06 single point with band energies (11 atoms, 100 k-points, bands at 7 k-points): 19 s on 16 vCPUs (AMD EPYC).", "r²SCAN+rVV10 single point with independent-particle optics (11 atoms, 144 k-points, 72 bands, k·p interpolation between the k-points): 22 s on 4 vCPUs (AMD EPYC).", "r²SCAN+rVV10 single point with independent-particle optics (11 atoms, 144 k-points, 1 k-point for the optics, 21 empty bands): 10 s on 4 vCPUs (AMD EPYC).", "Together these used 7.2 vCPU-minutes."]}}